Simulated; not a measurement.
{"formula": "BaPt2", "space_group": "Fd-3m", "property": "surface energy and work function", "of": {"face": "(1 1 0)", "termination": "half a plane of Pt, with BaPt at 1.41 Å beneath it as cut"}, "method": {"name": "r²SCAN on a slab", "program": "dft", "known_error": "In our r²SCAN tests, work functions were 0.2 eV too low on average and up to 0.7 (37 faces of 16 crystals), and five elements' mean surface energies within 21% of measurement; compounds' are untested."}, "notes": ["Those differ slightly, which adds to the error of any difference between the runs, and can by itself fail a check.", "The surface stress is rough: in our test on one face of a metal, it went from 0.8 to 1.9 N/m with the mesh and the thickness.", "The cut leaves half of one plane on each side, and a face that ends in a whole plane can have very different values.", "The cut breaks 31.0 Ba–Pt (3.31 Å), 13.3 Pt–Pt (2.82 Å) and 4.4 Ba–Ba (3.46 Å) bonds per nm², for the two new faces together.", "The slab is bare and stoichiometric. A learned potential (PET-OMat) chose its cut and starting positions, from which r²SCAN relaxed it. A reconstruction may have been missed, and no other thickness was tried.", "The values leave out spin–orbit coupling."], "structure": {"origin_choice": 2, "cell": {"a": 7.99}, "sites": [["Ba", "8a", 0.125, 0.125, 0.125], ["Pt", "16d", 0.5, 0.5, 0.5]], "relaxed_in": "r²SCAN", "starting_structure": "a calculated one from the Materials Project", "slab": {"atoms": 30, "thickness_A": 14.1, "surface_cell": {"a": 5.65, "b": 7.99, "gamma": 90.0}}}, "values": {"surface_energy_J_per_m2": 1.06, "work_function_eV": 3.31, "tensile_surface_stress_averaged_over_directions_N_per_m": 1.1, "outer_atoms_move_out_from_slab_middle_A": {"Pt": -0.27}}, "ground_state": {"method": "r²SCAN", "program": "dft", "energy_above_hull_meV_per_atom": 0, "magnetic_order": "none"}, "notes_on_the_results": {"notes": ["Another cut of this face gives 1.16 J/m², as the mean of its two sides."]}, "run_times": {"this_property": ["The learned potential PET-OMat, first guess at the structure, which DFT may not use (6 atoms): 9 s on 4 vCPUs (Intel Xeon).", "The learned potential PET-OMat, screening and relaxations of candidate slabs, 3 runs (at most 112 atoms): from 42 s (1 face) to 3.2 min (7 faces) on 16 vCPUs (AMD EPYC), summing to 4.6 min.", "r²SCAN relaxation in a fixed cell (18 atoms, 49 k-points, cell with vacuum, 4 steps): 80 s on 16 vCPUs (Intel Xeon).", "r²SCAN single point, 8 runs: from 18 s (18 atoms, 100 k-points, cell with vacuum) to 65 s (30 atoms, 70 k-points, cell with vacuum) on 16 vCPUs (AMD EPYC), summing to 5.4 min.", "r²SCAN single point, 4 runs: from 39 s (6 atoms, 1,500 k-points) to 2.5 min (12 atoms, 900 k-points) on 4 vCPUs, summing to 5.2 min.", "r²SCAN single point (48 atoms, 50 k-points, cell with vacuum): 4 s on one H100 GPU.", "r²SCAN relaxation in a fixed cell, 6 runs (cell with vacuum): from 37 s (48 atoms, 25 k-points, 4 steps) to 83 s (48 atoms, 28 k-points, 5 steps) on 16 vCPUs (AMD EPYC), summing to 5.6 min.", "Together these used 4.9 vCPU-hours and 4 s of an H100.", "These runs were for 7 cuts of its faces together."]}}